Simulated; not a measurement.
{"material": "amorphous SiO₂/largely crystalline HfO₂ with an oxide layer of Zr, at 10.9×10¹⁴ cations/cm²", "family": "thinner and thicker dipole layers between amorphous silica and largely crystalline hafnia", "design": {"dopant": "Zr", "codopant": null, "share": 50, "cations": 12}, "added_cations_1e14_per_cm2": {"Zr": 10.88}, "method": "Learned potentials made this structure. NEP89 quenched the two films, and PET-MAD relaxed them, and then, with every mass set to 25 u, melted the middle of the stack at 5000 K, held it at 3200 K for 4.5 ps, cooled it to 1400 K in 9 ps and then to 100 K, and relaxed it. r²SCAN at 500 eV (PAW, Γ point, dipole correction) then relaxed it for up to 12 steps, towards 0.12 eV/Å. Atoms tagged 0 stayed where the potentials put them, and those tagged 2 moved as one body. The undoped stacks' and crystalline oxides' values were calculated beforehand in the DFT code, with the same PAW files. A threshold shift is the vacuum step of a blank, which is the same stack with a layer of HfO₂, less this stack's. The blank's layer has as many cations as this one. What HSE06 adds to the blank is taken from a blank with eight. No cell was tested for whether bonds still join the silica to the hafnia.", "check_against_measurements": "At this dose the method failed its check. With La, Al and Y, mean shifts from the blank were 0.37 V off, where predicting no shift gives 0.29, though the three came out in the measured order. From the stack with no layer, which wasn't the check's zero, they were 0.20 V off. The measured values were interpolated or scaled from other doses, and the other elements and quantities are unchecked at this one. No measured shift was compared for Zr.", "limits": "There is no silicon channel, gate metal or fixed charge, and the layer was put at the interface by hand. The potentials have no explicit long-range electrostatics. PET-MAD's energies favour large dipoles more than r²SCAN's do, so it probably exaggerates differences between layers. The slab's free faces can set its gap. The melt's height is fixed by an assumed volume for each oxide, which the added thickness mostly repeats.", "note": "This is one small glass. Its step scatters from glass to glass by 0.6 to 1.2 V, depending on the layer, so only the mean of many is a prediction. A state's shares are as the DFT code divides it among the atoms, and another division would give other shares.", "zero_of_the_shifts": "The blank only adds HfO₂ to HfO₂, which should shift nothing, yet its vacuum step lies 0.41 ± 0.05 V from that of the stack with no layer, for an unknown cause. So the zero of these shifts is unsure by about that much, and those from the blank were mostly more negative than the measured ones. This layer's mean shift is negative from the blank and positive from the stack with no layer, so the calculation doesn't show which way it moves a threshold.", "threshold_shift_of_all_cells_V": {"mean": -0.118, "standard_error": 0.066, "cells": 128, "mean_from_the_stack_with_no_layer": 0.292}, "r2SCAN": {"vacuum_step_hafnia_less_silica_eV": -2.612, "slab_gap_eV": 3.449, "highest_filled_state_shares": {"O": 0.96, "Si": 0.01, "Hf": 0.0, "Zr": 0.03}, "lowest_empty_state_shares": {"O": 0.39, "Si": 0.0, "Hf": 0.61, "Zr": 0.0}, "threshold_shift_V": 0.567, "largest_force_left_eV_per_angstrom": 0.074, "dopants": {"Zr": {"effective_coordination_number": 5.11, "oxygen_bond_angstrom": 2.074, "share_of_its_oxygens_on_Si": 0.41, "share_of_its_oxygens_on_Hf": 0.38}}, "Si_O_Si_bridges": 40, "oxygens_on_one_Si": 16, "O_O_bonds": 0}, "structure_from_the_learned_potentials": {"cell_angstrom": [10.5, 10.5, 30.0], "elements": "O O O O Si O O Si O O O Si O O Si O O Si O O O O O O O O O O Si O Si O Si O O Si O Si O O O O Si O Si O O Si O O Si Si Si O O Si O O O O O Si Si O Si Si O Si Si Si O O O O O O O O O O Hf Hf Hf Hf Hf O Hf O O Hf Hf O O O O O O O O Hf O O O Hf Hf O Hf O O Hf Hf O Hf O O Hf O O O O O O Hf O O Hf Hf Hf O O Hf Hf Hf O Hf O O O O O O O O O O O O O O O O O O Zr O Zr Zr Zr O O Zr O O O O Zr O Zr O O Zr Zr Zr O Zr O O Zr O O", "tags": "010000101011000010001100101101100111011101101010101010001111111000110110212121212221211122121222221122121221111222212111122112112111222211111221111111111111111111111111111111111111", "positions_angstrom": [[1.927, 1.31, 7.435], [8.049, 3.968, 15.388], [3.949, 4.829, 5.664], [0.362, 1.265, 5.314], [1.901, 1.433, 5.802], [4.692, 8.739, 5.18], [4.983, 8.068, 13.788], [2.369, 4.428, 5.794], [0.441, 4.79, 16.59], [0.579, 6.617, 7.238], [10.16, 7.834, 9.734], [4.022, 9.275, 13.224], [9.398, 4.539, 7.015], [5.057, 4.369, 7.865], [8.849, 8.543, 5.86], [2.846, 0.21, 5.288], [7.454, 9.141, 12.035], [0.757, 1.27, 8.552], [10.086, 7.746, 5.139], [2.122, 8.178, 5.659], [1.47, 1.07, 11.711], [1.604, 2.231, 15.989], [7.41, 8.107, 5.227], [7.438, 3.297, 8.24], [2.612, 9.493, 14.211], [5.612, 6.641, 6.474], [4.692, 7.984, 9.426], [2.226, 7.31, 9.978], [5.364, 5.053, 6.434], [0.559, 6.278, 11.758], [3.933, 2.797, 12.45], [6.166, 9.104, 7.298], [8.04, 3.655, 6.763], [0.106, 3.295, 11.702], [0.324, 5.336, 9.355], [8.717, 8.078, 9.043], [9.86, 1.13, 7.747], [7.413, 5.341, 15.991], [4.53, 1.457, 11.719], [2.744, 3.346, 11.466], [2.357, 2.89, 5.241], [8.093, 9.484, 9.521], [7.294, 5.837, 10.78], [6.804, 4.389, 5.953], [1.368, 2.579, 11.091], [1.598, 4.3, 7.25], [3.674, 9.033, 11.664], [5.981, 8.136, 5.99], [5.3, 2.515, 9.562], [1.528, 5.65, 5.039], [5.465, 1.177, 10.416], [9.491, 1.085, 6.16], [6.053, 3.771, 8.968], [8.904, 10.156, 5.708], [3.611, 9.394, 7.486], [0.962, 7.053, 5.721], [6.217, 5.03, 17.204], [0.854, 10.437, 9.493], [7.782, 6.869, 9.61], [1.034, 2.534, 9.496], [6.198, 4.899, 10.089], [8.012, 10.216, 10.973], [3.662, 7.681, 10.672], [8.875, 8.168, 7.434], [4.966, 9.235, 8.377], [0.256, 5.11, 7.753], [3.998, 6.473, 11.683], [0.737, 6.709, 10.176], [3.306, 9.262, 5.886], [0.544, 10.372, 11.102], [5.094, 10.492, 9.384], [8.444, 2.309, 5.94], [2.573, 6.586, 24.899], [2.405, 9.702, 17.152], [2.569, 1.337, 24.902], [7.88, 10.467, 19.477], [6.071, 9.026, 24.957], [9.595, 2.67, 21.038], [4.318, 1.376, 22.947], [4.213, 0.368, 19.26], [9.571, 5.215, 23.427], [4.321, 2.629, 24.531], [0.822, 7.878, 24.529], [9.532, 4.091, 19.597], [7.82, 7.879, 24.529], [4.532, 0.758, 16.324], [0.81, 6.885, 20.769], [9.665, 0.188, 21.318], [7.82, 1.379, 22.946], [0.821, 2.628, 24.53], [0.869, 1.638, 20.819], [2.572, 9.026, 24.961], [9.23, 6.598, 13.569], [0.822, 4.1, 23.141], [0.817, 1.377, 22.945], [2.571, 3.778, 24.959], [9.57, 6.583, 24.899], [7.818, 6.628, 22.944], [2.517, 8.043, 20.948], [2.53, 9.506, 19.214], [6.069, 6.585, 24.899], [9.571, 3.774, 24.952], [2.544, 5.518, 21.08], [2.573, 10.465, 23.432], [9.733, 9.515, 19.451], [6.071, 1.336, 24.902], [6.071, 5.215, 23.428], [8.604, 6.236, 16.637], [9.573, 5.474, 21.357], [7.846, 6.759, 20.91], [4.172, 1.548, 20.863], [7.82, 9.352, 23.141], [6.071, 10.465, 23.432], [9.572, 9.023, 24.952], [6.072, 3.777, 24.956], [7.959, 1.394, 20.883], [4.319, 6.626, 22.942], [5.002, 3.97, 12.717], [4.259, 8.352, 19.208], [2.577, 2.771, 21.105], [6.034, 5.467, 21.199], [4.321, 4.099, 23.142], [4.32, 7.877, 24.529], [6.267, 8.039, 20.673], [7.305, 3.023, 19.957], [7.821, 2.629, 24.53], [5.88, 9.659, 19.402], [6.158, 4.494, 19.318], [4.321, 9.35, 23.142], [9.07, 3.254, 17.896], [2.358, 8.13, 15.869], [4.262, 6.994, 20.738], [9.572, 10.464, 23.43], [0.825, 9.351, 23.143], [2.571, 5.214, 23.429], [7.82, 4.101, 23.14], [6.026, 0.515, 21.236], [7.938, 5.573, 19.322], [4.369, 5.704, 19.13], [1.934, 6.874, 14.252], [4.374, 7.8, 16.317], [9.571, 1.332, 24.902], [0.82, 6.626, 22.945], [0.804, 0.301, 19.275], [0.25, 3.875, 14.321], [3.047, 4.186, 17.397], [7.289, 9.066, 15.18], [4.749, 0.039, 13.936], [9.482, 0.269, 11.328], [9.411, 9.09, 13.919], [2.197, 6.643, 17.166], [6.33, 9.515, 17.56], [6.661, 6.532, 12.128], [9.904, 4.796, 12.658], [6.608, 6.16, 14.808], [4.204, 5.837, 16.948], [2.012, 4.103, 15.433], [9.157, 9.571, 15.876], [2.557, 0.23, 21.228], [4.583, 3.169, 19.665], [5.44, 9.485, 15.82], [6.993, 0.964, 10.89], [9.179, 8.71, 17.735], [9.447, 7.994, 20.773], [0.391, 5.669, 19.178], [4.966, 5.866, 13.299], [0.914, 3.149, 19.357], [0.428, 7.808, 13.375], [3.22, 2.515, 13.924], [3.86, 5.18, 15.059], [7.62, 7.879, 13.528], [10.477, 6.637, 17.325], [3.012, 0.931, 15.217], [0.889, 9.013, 11.867], [2.685, 4.128, 19.472], [9.414, 0.99, 15.938], [8.441, 4.891, 11.362], [9.696, 3.004, 16.06], [0.296, 8.153, 15.827], [0.859, 8.177, 19.081]]}, "structure_after_r2SCAN": {"cell_angstrom": [10.5, 10.5, 30.0], "elements": "O O O O Si O O Si O O O Si O O Si O O Si O O O O O O O O O O Si O Si O Si O O Si O Si O O O O Si O Si O O Si O O Si Si Si O O Si O O O O O Si Si O Si Si O Si Si Si O O O O O O O O O O Hf Hf Hf Hf Hf O Hf O O Hf Hf O O O O O O O O Hf O O O Hf Hf O Hf O O Hf Hf O Hf O O Hf O O O O O O Hf O O Hf Hf Hf O O Hf Hf Hf O Hf O O O O O O O O O O O O O O O O O O Zr O Zr Zr Zr O O Zr O O O O Zr O Zr O O Zr Zr Zr O Zr O O Zr O O", "tags": "010000101011000010001100101101100111011101101010101010001111111000110110212121212221211122121222221122121221111222212111122112112111222211111221111111111111111111111111111111111111", "positions_angstrom": [[1.927, 1.31, 7.435], [8.153, 4.068, 15.286], [3.949, 4.829, 5.664], [0.362, 1.265, 5.314], [1.901, 1.433, 5.802], [4.692, 8.739, 5.18], [5.017, 8.124, 13.708], [2.369, 4.428, 5.794], [0.491, 4.902, 16.515], [0.579, 6.617, 7.238], [10.116, 7.807, 9.77], [4.033, 9.314, 13.149], [9.398, 4.539, 7.015], [5.057, 4.369, 7.865], [8.849, 8.543, 5.86], [2.846, 0.21, 5.288], [7.466, 9.167, 11.974], [0.757, 1.27, 8.552], [10.086, 7.746, 5.139], [2.122, 8.178, 5.659], [1.485, 1.09, 11.713], [1.649, 2.339, 15.942], [7.41, 8.107, 5.227], [7.438, 3.297, 8.24], [2.629, 9.531, 14.137], [5.612, 6.641, 6.474], [4.693, 7.968, 9.399], [2.206, 7.326, 9.935], [5.364, 5.053, 6.434], [0.597, 6.272, 11.753], [3.952, 2.836, 12.398], [6.166, 9.104, 7.298], [8.04, 3.655, 6.763], [0.113, 3.298, 11.708], [0.335, 5.328, 9.356], [8.706, 8.103, 9.029], [9.86, 1.13, 7.747], [7.492, 5.427, 15.889], [4.545, 1.481, 11.699], [2.755, 3.364, 11.416], [2.357, 2.89, 5.241], [8.141, 9.539, 9.492], [7.288, 5.869, 10.709], [6.804, 4.389, 5.953], [1.375, 2.593, 11.076], [1.598, 4.3, 7.25], [3.666, 9.058, 11.599], [5.981, 8.136, 5.99], [5.297, 2.504, 9.531], [1.528, 5.65, 5.039], [5.483, 1.185, 10.399], [9.491, 1.085, 6.16], [6.052, 3.766, 8.955], [8.904, 10.156, 5.708], [3.611, 9.394, 7.486], [0.962, 7.053, 5.721], [6.318, 5.109, 17.111], [0.86, 10.437, 9.493], [7.708, 6.925, 9.546], [1.015, 2.538, 9.494], [6.193, 4.89, 10.084], [8.041, 10.261, 10.941], [3.64, 7.699, 10.62], [8.875, 8.168, 7.434], [4.966, 9.235, 8.377], [0.256, 5.11, 7.753], [3.977, 6.496, 11.638], [0.731, 6.702, 10.163], [3.306, 9.262, 5.886], [0.563, 10.391, 11.096], [5.116, 10.474, 9.402], [8.444, 2.309, 5.94], [2.679, 6.752, 24.782], [2.475, 9.827, 17.038], [2.675, 1.503, 24.785], [7.982, 10.617, 19.358], [6.176, 9.192, 24.841], [9.699, 2.804, 20.93], [4.424, 1.542, 22.831], [4.32, 0.516, 19.135], [9.677, 5.381, 23.31], [4.427, 2.796, 24.415], [0.928, 8.044, 24.412], [9.632, 4.216, 19.486], [7.926, 8.045, 24.412], [4.587, 0.856, 16.228], [0.913, 7.039, 20.652], [9.772, 0.333, 21.204], [7.926, 1.545, 22.83], [0.927, 2.794, 24.413], [0.975, 1.784, 20.698], [2.677, 9.193, 24.844], [9.26, 6.628, 13.51], [0.928, 4.266, 23.024], [0.923, 1.544, 22.829], [2.677, 3.944, 24.842], [9.676, 6.749, 24.783], [7.924, 6.795, 22.828], [2.635, 8.182, 20.846], [2.631, 9.652, 19.093], [6.175, 6.752, 24.782], [9.677, 3.94, 24.836], [2.648, 5.664, 20.979], [2.679, 10.631, 23.316], [9.837, 9.66, 19.329], [6.176, 1.503, 24.785], [6.177, 5.381, 23.312], [8.652, 6.37, 16.52], [9.671, 5.621, 21.254], [7.953, 6.902, 20.787], [4.284, 1.685, 20.738], [7.926, 9.518, 23.025], [6.177, 10.632, 23.315], [9.677, 9.189, 24.836], [6.177, 3.943, 24.839], [8.062, 1.534, 20.764], [4.425, 6.793, 22.826], [5.026, 4.008, 12.652], [4.358, 8.498, 19.092], [2.688, 2.904, 20.988], [6.151, 5.616, 21.095], [4.426, 4.266, 23.025], [4.426, 8.043, 24.412], [6.374, 8.18, 20.54], [7.419, 3.177, 19.874], [7.927, 2.796, 24.413], [5.984, 9.804, 19.271], [6.271, 4.63, 19.21], [4.427, 9.516, 23.026], [9.167, 3.332, 17.816], [2.419, 8.204, 15.799], [4.376, 7.146, 20.614], [9.678, 10.631, 23.313], [0.931, 9.517, 23.026], [2.677, 5.381, 23.312], [7.926, 4.268, 23.024], [6.13, 0.656, 21.127], [8.047, 5.715, 19.205], [4.485, 5.844, 19.022], [1.996, 6.884, 14.235], [4.445, 7.899, 16.24], [9.677, 1.499, 24.785], [0.926, 6.792, 22.828], [0.906, 0.455, 19.159], [0.332, 3.964, 14.27], [3.136, 4.301, 17.324], [7.332, 9.158, 15.069], [4.748, 0.086, 13.866], [9.506, 0.3, 11.346], [9.459, 9.112, 13.838], [2.287, 6.737, 17.105], [6.423, 9.629, 17.443], [6.683, 6.556, 12.075], [9.876, 4.807, 12.614], [6.644, 6.232, 14.734], [4.309, 5.942, 16.846], [2.086, 4.206, 15.358], [9.195, 9.65, 15.771], [2.667, 0.375, 21.121], [4.704, 3.318, 19.583], [5.494, 9.582, 15.706], [7.015, 1.004, 10.882], [9.266, 8.826, 17.642], [9.54, 8.141, 20.65], [0.479, 5.816, 19.085], [4.992, 5.906, 13.215], [1.016, 3.303, 19.265], [0.48, 7.808, 13.335], [3.244, 2.581, 13.878], [3.939, 5.241, 14.994], [7.662, 7.915, 13.453], [10.534, 6.721, 17.217], [3.028, 0.991, 15.174], [0.921, 9.023, 11.838], [2.798, 4.269, 19.377], [9.482, 1.064, 15.826], [8.492, 4.965, 11.243], [9.794, 3.066, 15.973], [0.364, 8.228, 15.745], [0.972, 8.338, 19.0]]}, "run_times": ["melt and quench of 2 cells with the learned potential PET-MAD, 64 runs (180 atoms): 3,702 to 5,894 s each on 4 vCPUs (AMD EPYC, Intel Xeon).", "r²SCAN relaxation, 128 runs (180 atoms): 91 to 1,520 s each on 16 vCPUs (AMD EPYC, Intel Xeon).", "HSE06 single point, 4 runs (180 atoms): 464 to 622 s each on 16 vCPUs (AMD EPYC)."]}